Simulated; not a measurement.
{"formula": "SrMg14NiO16", "space_group": "P4/mmm", "property": "lattice thermal conductivity", "of": {"temperature_K": 300}, "method": {"name": "the phonons' Boltzmann equation with three-phonon, four-phonon and isotope scattering but none by spins, and wave-like tunnelling between branches, on forces from r²SCAN+U", "program": "The DFT code, phono3py 4.13 and FourPhonon 1.3, with our own scripts for the force constants", "known_error": "In our tests near 300 K, some in PBEsol, crystals that were too anharmonic for this method or had imaginary modes came out at 0.3 to 4 times the measured value."}, "notes": ["Sr and Mg are ordered here on sites with like surroundings, over which a real sample may mix them at random. The conductivity is the ordered model's. Scattering by disorder is left out, so the disordered alloy's may be several times lower, above all where it mixes unlike masses.", "The forces are those of the antiferromagnetic state that was calculated, at 0 K. Heat that the spins carry is left out, and so is their scattering of phonons. That scattering would lower the lattice's part, above all where the spins are disordered. In our test at 300 K, MnF₂, MnO and MnTe, and NiO and Fe₂O₃ with a U, came out at 0.7 to 1.4 times their measured conductivities, but Cr₂O₃ at 3.4 times.", "An element's sites are numbered in the order in which the structure lists them.", "Wavevectors q are in the reciprocal axes of the conventional cell.", "The remaining notes are on the crystal's structure and ground state.", "In our tests on oxides of divalent Mn or Ni, the gap in r²SCAN with a U was mostly too narrow, by up to 1.8 eV.", "r²SCAN+U can choose the wrong magnetic order, or give one to a crystal that really has none."], "caution": "Some of these results are doubtful; see the notes after them.", "structure": {"cell": {"a": 8.547, "c": 4.337}, "sites": [["Sr", "1a", 0, 0, 0], ["Mg", "2f", 0, 0.5, 0], ["Mg", "4j", 0.2564, 0.2564, 0], ["Mg", "4m", 0.2598, 0, 0.5], ["Mg", "4o", 0.2526, 0.5, 0.5], ["Ni", "1c", 0.5, 0.5, 0], ["O", "1b", 0, 0, 0.5], ["O", "1d", 0.5, 0.5, 0.5], ["O", "2e", 0, 0.5, 0.5], ["O", "4k", 0.2507, 0.2507, 0.5], ["O", "4l", 0.2721, 0, 0], ["O", "4n", 0.2538, 0.5, 0]], "relaxed_in": "r²SCAN+U (U = 2.4 eV on Ni)", "starting_structure": "a calculated one from the Materials Project"}, "values": {"conductivity_W_per_m_K": null}, "ground_state": {"method": "r²SCAN+U", "program": "dft", "energy_above_hull_meV_per_atom": 99, "magnetic_order": "antiferromagnetic"}, "notes_on_the_results": {"notes": ["The conductivity isn't settled, since at 300 K the calculated widths of its phonons are on average 8.0% of their frequencies, and we trust this perturbation theory only up to 8%. The fitted force constants give no imaginary phonon.", "The mesh of phonons is too coarse for it. The solution itself came to 2.77 W/(m K), as a mean over directions. That and the figures below may be far off, and count as no values. In our tests, crystals that were too anharmonic mostly came out at 0.4 to 0.9 times their measured conductivities, but CuI at 4 times. The force constants were fitted to the forces in 22 randomly displaced supercells, with Born charges found by perturbation theory with PBEsol+U, on the crystal as relaxed in that, with a U of 6.2 eV on Ni.", "By direction, the solution came to 2.94 W/(m K) in the plane of a and b, and 2.42 along c. These values by direction aren't settled, since the mesh of phonons is too coarse for them.", "The heat capacity is 3.22 MJ/(m³ K). In displacements as large as classical thermal motion's, the cubic forces are 13% of the harmonic ones. The strongest bonds set that figure, which says little of a loosely held atom. Over all the modes, most of which carry little heat, the phonons' widths are on average 8.0% of their frequencies. Four-phonon collisions make 25% of the scattering of those that carry the heat.", "Half of the heat is carried by phonons below 106 cm⁻¹, and nine tenths below 415, in a spectrum that reaches 812. Half is carried by free paths of over 5.1 nm, in modes that hold 0.60% of the heat capacity. Half is carried by phonons that are faster than 4.3 km/s, and half by those that live longer than 1.1 ps. These medians follow whichever modes still carry the heat, so more scattering can raise them.", "By frequency, in steps of 50 cm⁻¹ from zero, the shares of the heat are 18, 27, 16, 5, 7, 7, 6, 3, 4 and 3%, with 4% above 500. By branch, counted from the lowest at each wavevector, the first 6 carry 1, 23, 20, 4, 11 and 2%, and the other 90 together 39%.", "These are the 8 modes with the largest shares of the heat on this mesh of 225 wavevectors, each with its number of equivalent wavevectors, its frequency, speed and lifetime, and their joint share: branch 2 at q = (1/5, 0, 0), ×4, 44 cm⁻¹, 5.5 km/s, 24 ps, 17.6%; branch 3 at q = (1/5, 1/5, 0), ×4, 62 cm⁻¹, 5.4 km/s, 18 ps, 11.0%; branch 3 at q = (2/5, 1/5, 0), ×8, 94 cm⁻¹, 4.3 km/s, 7.8 ps, 4.8%; branch 5 at q = (1/5, 0, 1/9), ×8, 101 cm⁻¹, 8.2 km/s, 1.5 ps, 4.3%; branch 2 at q = (2/5, 0, 0), ×4, 84 cm⁻¹, 4.6 km/s, 6.1 ps, 2.2%; branch 4 at q = (1/5, 0, 0), ×4, 66 cm⁻¹, 8.0 km/s, 1.4 ps, 2.1%; branch 5 at q = (0, 0, 1/9), ×2, 69 cm⁻¹, 7.6 km/s, 2.6 ps, 2.0%; branch 5 at q = (1/5, 1/5, 1/9), ×8, 125 cm⁻¹, 8.2 km/s, 0.65 ps, 1.6%. The modes nearest Γ also stand for the longer waves that the mesh misses, so their shares, and those of the lowest frequencies, depend on the mesh. The four-phonon rates are sampled at random, so the lifetime and share of a mode that is scattered mostly that way can be far off.", "It would be 31% higher without four-phonon scattering, 1% higher with one isotope of each element, and 1% lower by relaxation times, which treat every collision as resisting the flow. Tunnelling between modes gives 38% of it, or 1.0 W/(m K), which is left out of the shares of the heat above. Our own correction for the longest sound waves, which phono3py's mesh samples poorly, gives 10% of the conductivity. In grains of 100 nm, whose walls scatter every phonon, it is 2.38 W/(m K), or 86% as much. That includes 1.0 W/(m K) of tunnelling, which was calculated again with the walls' scattering added to the modes' widths. Of the heat in those grains, tunnelling aside, half is carried below 149 cm⁻¹ and nine tenths below 441, and the lowest three branches carry 31%. Tunnelling isn't calculated again for the mean values without four-phonon scattering and with one isotope of each element, but is held at 1.0 W/(m K).", "By the fitted force constants, the lowest optical mode at Γ is 46 cm⁻¹, moving the atoms mostly perpendicular to c, with 52% of its kinetic energy on O (41% on O1), 32% on Sr and 16% on Mg (11% on Mg3); and the lowest mode of the waves that double the cell, at X, is 36 cm⁻¹, moving the atoms mostly perpendicular to c, with 43% of its kinetic energy on Sr, 38% on O (29% on O1) and 19% on Mg (11% on Mg3). Under 40 cm⁻¹ the fit can be off by tens of cm⁻¹, and can hide a weak instability. A mode can be low because its atoms are heavy, so these shares needn't show which atom is held most loosely.", "At 300 K its phonons are strongly damped. Heat then also shifts their frequencies, which is left out, and can change the value by a third or more. This cell is nearly made up of copies of a smaller one, whose branches it folds together, so tunnelling's share isn't settled. In our test, on structures that a learned potential relaxed and with its forces, practically pure MgO, Si and AlN in cells of 16 to 64 atoms got 11 to 25% less conductivity than in their own cells, and up to 22% of it counted as tunnelling, against under 1%.", "A separate calculation of its harmonic spectrum, by frozen waves, found no imaginary mode at its own wavevectors."]}, "run_times": {"this_property": ["Drawing of randomly displaced supercells: 5 s on 4 vCPUs (AMD EPYC).", "r²SCAN+U single point, 26 runs (spin-polarised): from 22 s (192 atoms, 2 k-points) to 3.1 min (320 atoms, 4 k-points) on 16 vCPUs, summing to 30 min.", "PBEsol+U single point, 2 runs (64 atoms, spin-polarised): 10 s (3×3×3 k-mesh) and 62 s (81 k-points) on 16 vCPUs (Intel Xeon).", "PBEsol+U relaxation (64 atoms, 3×3×3 k-mesh, spin-polarised, 5 steps): 12 s on 16 vCPUs (AMD EPYC).", "PBEsol+U single point with band energies, 2 runs (64 atoms, 81 k-points, spin-polarised): 11 s (bands at 3 k-points) and 24 s (bands at 25 k-points) on 16 vCPUs (AMD EPYC).", "PBEsol+U DFPT permittivity and Born charges with their ground state (64 atoms, 3×3×3 k-mesh, further k-points of its own for the field's response, spin-polarised): 57 s on 16 vCPUs (AMD EPYC).", "phono3py and FourPhonon, phonon Boltzmann transport with three-phonon scattering and randomly sampled four-phonon processes, after a fit of force constants to given forces (32 atoms, 225 three-phonon q-points): 4.7 min on 16 vCPUs (AMD EPYC).", "Together these used 9.9 vCPU-hours."]}}